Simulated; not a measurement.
{"formula": "Bi2Au5F21", "space_group": "P-1", "property": "orbital make-up of the electronic states", "method": {"name": "r²SCAN, with Löwdin's projections of the states", "program": "our DFT code", "known_error": "In our tests on 61 crystals, our DFT code and VASP agreed within 0.05 eV on a centre and 1 point on a share nine times in ten, but another choice of orbitals often changes a share by 10 to 60% of itself, and typically moves a centre by 0.1 eV, or by 0.3 for an early metal's d and 0.7 for a metal's p."}, "notes": ["Our DFT code projects the states on free atoms' orbitals, made orthogonal by Löwdin's method, and our own script averages over energy, so counts and shares are approximate.", "A shell's centre is the mean energy of the middle 80% of its filled states, over all its element's atoms, and its marks are the means around their 10% and 90% points. Its count includes its share of the bonds, so a formally empty shell has one too.", "What a shell has below the lowest energy that is counted, as in the 2s bands of N, O and F, is left out, so its count can be short.", "Energies are from the valence-band top, and states are counted down to −12 eV, or −17 for Bi 6s. A shell may have gaps between its marks, so its centre is a mean and needn't be a level. Weight in a distant band can pull a mark far out, and the centre too.", "The shares of the highest filled and the lowest empty state are means over any states that are degenerate with them. Those within 0.3 eV can differ, since a flatter band nearby can outweigh that state.", "The rest of the states lies in shells that aren't named, such as most elements' outer s, or in no orbital, as between the atoms. Most metals' empty p shells aren't projected on, so their neighbours' counts and shares take in part of that weight.", "These states are calculated without spin–orbit coupling, which would split Au 5d and Bi 6p.", "The remaining notes are on the crystal's structure and ground state.", "Without spin–orbit coupling, the gap in r²SCAN of a compound of Pb, Bi or Po can be far wider than the real one, as it is in PbTe and Bi₂Te₃.", "With spin–orbit coupling a gap in r²SCAN is usually too narrow, so it needn't be nearer the real one than the gap without."], "caution": "The crystal's structure or ground state is in some doubt; see the notes after the results.", "structure": {"cell": {"a": 7.957, "b": 9.154, "c": 12.021, "alpha": 89.27, "beta": 87.03, "gamma": 86.69}, "sites": [["Bi", "2i", 0.169, 0.1816, -0.0022], ["Bi", "2i", 0.1851, 0.313, 0.4929], ["Au", "2i", 0.0565, 0.5083, 0.7857], ["Au", "2i", 0.0619, 0.9795, 0.7021], ["Au", "2i", 0.3088, 0.7217, 0.4035], ["Au", "2i", 0.3327, 0.7764, 0.0938], ["Au", "2i", 0.4582, 0.7499, 0.7622], ["F", "1a", 0, 0, 0], ["F", "1g", 0, 0.5, 0.5], ["F", "2i", 0.0076, 0.1387, 0.4179], ["F", "2i", 0.0787, 0.4064, 0.0915], ["F", "2i", 0.0715, 0.7208, 0.3716], ["F", "2i", 0.089, 0.116, 0.19], ["F", "2i", 0.098, 0.3855, 0.3096], ["F", "2i", 0.0996, 0.7318, 0.0721], ["F", "2i", 0.1481, 0.1051, 0.8123], ["F", "2i", 0.2049, 0.424, 0.6667], ["F", "2i", 0.2042, 0.4026, 0.885], ["F", "2i", 0.2108, 0.073, 0.5958], ["F", "2i", 0.2731, 0.7177, 0.8657], ["F", "2i", 0.3081, 0.7368, 0.6442], ["F", "2i", 0.294, 0.9206, 0.357], ["F", "2i", 0.3263, 0.9601, 0.0076], ["F", "2i", 0.3356, 0.5113, 0.4434], ["F", "2i", 0.3491, 0.6009, 0.1804], ["F", "2i", 0.3599, 0.2109, 0.3466], ["F", "2i", 0.3953, 0.238, 0.1127], ["F", "2i", 0.437, 0.1852, 0.8799], ["F", "2i", 0.4558, 0.2647, 0.5672]], "relaxed_in": "r²SCAN", "starting_structure": "a guess, made by putting other elements into another crystal's structure, and relaxing or resizing it with learned potentials"}, "values": {"filled_shells": {"Bi 6s": {"electrons_per_atom": 1.9, "centre_eV": -7.32, "lower_mark_eV": -9.7, "upper_mark_eV": -1.2}, "Bi 6p": {"electrons_per_atom": 0.8, "centre_eV": -4.71, "lower_mark_eV": -6.6, "upper_mark_eV": -1.8}, "Au 5d": {"electrons_per_atom": 8.6, "centre_eV": -2.72, "lower_mark_eV": -5.9, "upper_mark_eV": -0.3}, "F 2p": {"electrons_per_atom": 5.6, "centre_eV": -2.89, "lower_mark_eV": -5.6, "upper_mark_eV": -0.7}}, "shares_within_0.3_eV_of_the_valence_band_top_percent": {"F 2p": 57, "Au 5d": 41, "Bi 6s": 1, "the rest": 2}, "shares_within_0.3_eV_of_the_conduction_band_bottom_percent": {"Au 5d": 48, "F 2p": 38, "Bi 6p": 7, "the rest": 6}, "shares_of_the_highest_filled_state_percent": {"F 2p": 55, "Au 5d": 41, "Bi 6s": 2, "the rest": 2}, "shares_of_the_lowest_empty_state_percent": {"Au 5d": 49, "F 2p": 35, "Bi 6p": 9, "the rest": 7}}, "ground_state": {"method": "r²SCAN", "program": "our DFT code", "energy_above_hull_meV_per_atom": 0, "magnetic_order": "none"}, "notes_on_the_results": {"notes": ["The remaining notes are on the crystal's structure and ground state.", "The ground state's band edges weren't searched for again with spin–orbit coupling, so its gap with that may be too wide."]}, "run_times": {"this_property": ["Our DFT code, r²SCAN single point with density of states (56 atoms, 36 k-points, 210-point k-mesh for the density of states): 4.7 min on 16 vCPUs (AMD EPYC)."]}}